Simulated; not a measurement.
{"formula": "RbCr5S8", "space_group": "C2/m", "property": "dielectric response", "method": {"name": "r²SCAN finite displacements for the vibrations and the Born charges, by forces and Berry phases, and HSE06 perturbation theory for the electronic permittivity, at 0 K, in its magnetic order", "program": "dft", "known_error": "In our tests of this method on magnetic insulators in which HSE06 gave a value, most of them with a U, the electronic permittivity was typically 5% from the measured one (12 crystals, whose mean errors reached 10%), and the static one typically 7% (15, many measured at room temperature, whose mean errors reached 21%)."}, "notes": ["Perturbation theory here doesn't take r²SCAN with spin, so the electronic permittivity is HSE06's, on the same structure.", "The indices and the reflectance, at normal incidence, hold well below the gap and above the vibrations, and the polarisability is by Clausius and Mossotti's relation. A single permittivity is a mean over directions, and the single index and the reflectance follow from the mean electronic permittivity. The principal indices are listed lowest first, and the birefringence is their spread.", "Tensors have x along a and y in the plane of a and b, and a Born tensor is that of the atom at its site's listed position, with a row for each direction of the field. An element's sites are numbered in the structure's order.", "The listed frequencies are harmonic, at Γ and transverse, with each degenerate set given once. Stability away from Γ wasn't calculated.", "The remaining notes are on the crystal's structure and ground state.", "r²SCAN can choose the wrong magnetic order, or give one to a crystal that really has none."], "caution": "Some of these results are doubtful; see the notes after them.", "values": {"static_permittivity": 12.1, "electronic_permittivity": 7.63, "ionic_permittivity": 4.44, "refractive_index": 2.76, "principal_refractive_indices": [2.598, 2.748, 2.929], "birefringence": 0.331, "reflectance_below_the_gap": 0.219, "electronic_polarisability_Å3_per_formula_unit": 43.6, "static_permittivity_tensor": [[11.6, 0, 0.3], [0, 13.3, 0], [0.3, 0, 11.3]], "electronic_permittivity_tensor": [[7.24, 0, 0.39], [0, 8.58, 0], [0.39, 0, 7.06]], "born_charges_e": [{"site": "Rb", "mean": 1.53, "tensor": [[1.7, 0, -0.07], [0, 1.06, 0], [0, 0, 1.84]]}, {"site": "Cr1", "mean": 2.57, "tensor": [[3.62, 0, 0.27], [0, 2.85, 0], [0.3, 0, 1.23]]}, {"site": "Cr2", "mean": 2.35, "tensor": [[2.54, 0, -0.11], [0, 3.06, 0], [-0.08, 0, 1.44]]}, {"site": "Cr3", "mean": 2.53, "tensor": [[1.27, 0, 0.47], [0, 2.92, 0], [0.69, 0, 3.4]]}, {"site": "S1", "mean": -1.88, "tensor": [[-2.43, 0, -0.7], [0, -1.39, 0], [-0.89, 0, -1.81]]}, {"site": "S2", "mean": -2.12, "tensor": [[-1.36, 0, 0.33], [0, -3.05, 0], [0.55, 0, -1.96]]}, {"site": "S3", "mean": -1.43, "tensor": [[-1.03, 0, -0.18], [0, -1.71, 0], [-0.37, 0, -1.56]]}, {"site": "S4", "mean": -1.5, "tensor": [[-1.65, 0, 0.1], [0, -1.79, 0], [-0.06, 0, -1.06]]}], "infrared_active_frequencies_cm-1": [55, 58, 79, 100, 106, 158, 158, 181, 219, 253, 257, 295, 304, 305, 307, 321, 333, 337, 343, 358, 375], "permittivity_that_each_adds": [0.72, 0.21, 0.37, 0.08, 0.01, 0.02, 0.17, 0.0, 0.03, 0.4, 0.21, 0.02, 0.16, 0.04, 0.61, 0.31, 0.2, 0.29, 0.46, 0.08, 0.07], "other_optical_frequencies_cm-1": [124, 127, 148, 157, 180, 227, 256, 261, 276, 279, 293, 301, 302, 303, 328, 330, 354, 376], "highest_polar_longitudinal_frequency_cm-1": 396}, "structure": {"cell": {"a": 18.008, "b": 3.501, "c": 8.736, "beta": 105.38}, "sites": [["Rb", "2a", 0, 0, 0], ["Cr", "2d", 0, 0.5, 0.5], ["Cr", "4i", 0.1607, 0, 0.481], ["Cr", "4i", 0.2051, 0, 0.8331], ["S", "4i", 0.0761, 0, 0.6496], ["S", "4i", 0.2605, 0, 0.3414], ["S", "4i", 0.3281, 0, 0.015], ["S", "4i", 0.4126, 0, 0.6665]], "relaxed_in": "r²SCAN", "starting_structure": "a measured one from the Crystallography Open Database"}, "ground_state": {"method": "r²SCAN", "program": "dft", "energy_above_hull_meV_per_atom": 0, "magnetic_order": "antiferromagnetic"}, "notes_on_the_results": {"notes": ["Of the 4.44 that the ions add to the mean permittivity, 0.72 comes from the vibration at 55 cm⁻¹ (kinetic energy 83% Rb), 0.61 from that at 307 cm⁻¹ (62% S and 38% Cr) and 0.46 from that at 343 cm⁻¹ (56% S and 44% Cr). The polar vibrations' mean frequency, weighted by what each adds and taken over inverse squares, is 104 cm⁻¹.", "The lowest optical vibration's kinetic energy is 83% Rb, and the highest one's 80% S and 20% Cr.", "Where the gap without exact exchange is narrow or closed, as it is here, HSE06's electronic permittivity can be far off.", "The structure's symmetry forbids piezoelectricity.", "For comparison, the crystal was relaxed again and calculated wholly in PBEsol, with a U of 2.8 eV on Cr. Its volume there is 1.4% smaller. Its gap on the k-mesh is then 1.00 eV. That gives a mean electronic permittivity of 10.03 and a static one of 14.3, with the lowest vibration at 49 cm⁻¹. That relaxation, and any run in PBEsol with phonons or Berry phases, count in this record's times, but not in its values.", "The remaining notes are on the crystal's structure and ground state.", "Without a U, the gap in r²SCAN of a compound with moments on an open d shell can be several times too narrow."]}, "run_times": {"this_property": ["r²SCAN finite-difference Γ-point phonons with their ground state (28 atoms, 54 k-points, spin-polarised): 12 min on 16 vCPUs (AMD EPYC).", "r²SCAN single point with Berry-phase polarisation, 29 runs (28 atoms, 11×11×11 k-mesh, spin-polarised): 2.3 to 18 min each on 32 vCPUs, summing to 4.1 h.", "HSE06 single point (28 atoms, 24 k-points, spin-polarised): 74 s on 16 vCPUs (AMD EPYC).", "HSE06 DFPT permittivity and Born charges with their ground state (28 atoms, 24 k-points, further k-points of its own for the field's response, spin-polarised): 33 min on 32 vCPUs (AMD EPYC).", "PBEsol+U single point, 2 runs (28 atoms, spin-polarised): 9 s (40 k-points) and 20 s (96 k-points) on 16 vCPUs (AMD EPYC).", "PBEsol+U relaxation (28 atoms, 40 k-points, spin-polarised, 5 steps): 13 s on 16 vCPUs (AMD EPYC).", "PBEsol+U single point with band energies, 2 runs (28 atoms, 96 k-points, spin-polarised): 33 s (bands at 33 k-points) and 34 s (bands at 34 k-points) on 16 vCPUs (AMD EPYC).", "PBEsol+U DFPT Γ-point phonons, permittivity and Born charges with their ground state (28 atoms, 54 k-points, further k-points of its own for the field's response, spin-polarised): 5.5 min on 16 vCPUs (AMD EPYC).", "Together these used 153 vCPU-hours."]}}